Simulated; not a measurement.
{"formula": "Y2HfO5", "space_group": "Cmcm", "property": "effective masses", "method": {"name": "r²SCAN without spin–orbit coupling or phonons, as the bare bands' conductivity masses, averaged over each edge's carriers at 300 K", "program": "The DFT code and BoltzTraP2 26.3.1", "known_error": "In our tests against HSE06 with spin–orbit coupling, r²SCAN's mean masses were 8% off for the electrons of 12 semiconductors and 13% off for the holes of nine, which were mostly too light."}, "notes": ["A carrier's mass is the harmonic mean over directions.", "The distance to the next band is the least at one k-point, among the states within 0.1 eV of the edge.", "Coordinates of k are in the reciprocal axes of the conventional cell.", "The remaining notes are on the crystal's structure and ground state.", "The gap in r²SCAN is typically 20 to 30% too narrow, by our tests."], "caution": "The crystal's structure or ground state is in some doubt; see the notes after the results.", "structure": {"cell": {"a": 4.09, "b": 11.188, "c": 10.835}, "sites": [["Y", "8f", 0, 0.1395, 0.0662], ["Hf", "4c", 0, 0.8231, 0.25], ["O", "4c", 0, 0.2653, 0.25], ["O", "8f", 0, 0.0486, 0.6191], ["O", "8f", 0, 0.2909, 0.5875]], "relaxed_in": "r²SCAN", "starting_structure": "a calculated one from the Materials Project"}, "values": {"electron_mass_mₑ": 0.54, "electron_masses_by_direction_mₑ": {"along c": 0.52, "along b": 0.52, "along a": 0.59}, "electron_density_of_states_mass_mₑ": 0.53, "effective_density_of_conduction_states_at_300_K_per_cm3": 9.7e+18, "conduction_bottom_at": "Γ", "distance_to_the_next_conduction_band_eV": 0.99, "hole_mass_mₑ": 2.1, "hole_masses_by_direction_mₑ": {"along c": 1.1, "along b": 4.0, "along a": 4.1}, "hole_density_of_states_mass_mₑ": 3.6, "effective_density_of_valence_states_at_300_K_per_cm3": 1.7e+20, "valence_top_at": "near k = (0.33, 0, 0)", "distance_to_the_next_valence_band_eV": 0.27}, "ground_state": {"method": "r²SCAN", "program": "dft", "energy_above_hull_meV_per_atom": 50, "magnetic_order": "none"}, "notes_on_the_results": {"notes": ["The remaining notes are on the crystal's structure and ground state.", "Another structure of this formula, one from the Materials Project in space group Pnma, lies 18 meV per atom below the crystal."]}, "run_times": {"this_property": ["r²SCAN single point with band energies, 5 runs (16 atoms, 48 k-points): from 5 s (bands at 56 k-points) to 18 s (bands at 320 k-points) on 16 vCPUs (AMD EPYC), summing to 63 s.", "r²SCAN single point with band energies (16 atoms, 48 k-points, bands at 6 k-points): 10 s on 4 vCPUs (AMD EPYC).", "BoltzTraP2, band interpolation and Boltzmann transport (16 atoms, 7 bands, 551 irreducible k-points): 29 s on 4 vCPUs (AMD EPYC).", "Together these used 19 vCPU-minutes."]}}